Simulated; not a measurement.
{"material": "amorphous B₄₀Mo₃₁W₁₉Ti₁₀", "nominal_atomic_percent": {"B": 40.0, "Mo": 31.0, "Ti": 10.0, "W": 19.0}, "how_its_cells_were_made": "The learned potential PET-MAD-S 1.6 cooled 6 melts of about 100 atoms (starting temperature 4100 to 4500 K) at 110 to 120 K/ps, with its pressure corrected to DFT's, to 45% of their starting temperature, and then to 300 K in a few ps. VASP, in r²SCAN at one k-point, without spin, then relaxed each glass's atoms and volume at 0 K. So fast a quench leaves more disorder than a real glass has, and the composition may really crystallise or unmix.", "cell": "Number 1 of 6. One cell's values scatter about the glass's.", "atoms_in_the_cell": {"B": 40, "Mo": 31, "Ti": 10, "W": 19}, "structure": {"method": "A learned potential's quench, relaxed in r²SCAN by VASP.", "cubic_cell_side_angstrom": 10.618, "positions_angstrom": {"B": [[7.77, 1.55, 6.79], [9.37, 4.85, 8.93], [6.06, 9.96, 9.35], [5.28, 2.34, 0.05], [7.53, 6.17, 4.09], [0.87, 1.91, 5.84], [4.69, 3.87, 5.01], [9.83, 9.43, 1.05], [3.14, 0.44, 2.28], [3.56, 4.66, 3.91], [1.47, 2.65, 2.44], [4.64, 9.05, 3.11], [7.22, 9.39, 5.72], [9.13, 4.84, 0.16], [1.31, 2.68, 7.33], [8.68, 8.34, 1.86], [8.67, 2.7, 5.89], [0.07, 4.46, 4.31], [2.96, 2.55, 7.72], [8.94, 8.34, 8.65], [6.71, 8.41, 8.74], [6.21, 1.57, 7.57], [3.34, 6.22, 9.48], [3.98, 0.03, 3.75], [0.83, 8.89, 0.98], [0.32, 8.01, 4.55], [0.19, 0.34, 5.43], [5.85, 2.75, 9.05], [3.61, 7.09, 7.78], [8.46, 5.44, 7.43], [5.3, 7.27, 6.79], [1.24, 9.49, 5.12], [2.5, 9.96, 8.89], [4.18, 8.36, 1.38], [9.28, 0.63, 0.32], [9.07, 0.81, 9.26], [3.3, 8.94, 7.67], [4.87, 3.76, 1.21], [7.98, 1.8, 3.5], [1.27, 3.03, 0.63]], "Mo": [[3.62, 9.08, 5.3], [7.7, 6.44, 9.55], [5.45, 9.69, 7.04], [8.17, 6.0, 1.9], [10.28, 4.07, 6.59], [5.36, 5.81, 8.43], [5.85, 7.72, 4.69], [4.98, 6.08, 0.63], [7.75, 3.39, 7.93], [1.71, 1.6, 9.36], [6.68, 5.17, 5.91], [3.92, 6.86, 3.09], [6.32, 2.21, 2.14], [2.68, 9.91, 0.37], [3.95, 5.88, 5.76], [2.36, 5.05, 7.67], [8.71, 2.86, 1.53], [1.61, 6.03, 4.12], [7.17, 1.29, 10.15], [10.37, 9.9, 3.41], [8.16, 0.04, 2.16], [2.0, 0.84, 4.16], [0.02, 9.84, 9.45], [5.71, 4.96, 3.19], [4.31, 1.24, 5.91], [6.8, 4.09, 0.09], [1.79, 7.82, 8.98], [5.32, 10.49, 0.99], [7.89, 10.23, 7.88], [4.14, 2.39, 3.36], [6.43, 8.1, 2.04]], "Ti": [[9.97, 7.16, 10.57], [2.26, 9.0, 2.93], [1.96, 0.14, 6.94], [1.0, 4.97, 9.84], [7.87, 9.24, 10.52], [6.49, 2.49, 5.13], [3.82, 3.87, 9.71], [2.29, 7.0, 0.89], [4.33, 0.93, 8.95], [2.39, 3.38, 5.37]], "W": [[8.4, 8.31, 4.11], [9.91, 2.79, 9.84], [8.47, 4.08, 4.0], [10.36, 2.22, 3.94], [1.72, 7.59, 6.31], [0.61, 0.81, 1.38], [10.25, 6.7, 7.94], [9.98, 1.39, 7.37], [9.96, 9.09, 6.46], [9.59, 6.28, 5.3], [3.27, 2.0, 0.87], [6.17, 10.48, 3.99], [10.57, 7.33, 2.49], [4.51, 8.37, 9.68], [8.56, 0.42, 5.12], [4.86, 3.49, 7.21], [7.56, 7.5, 6.92], [0.13, 4.66, 1.96], [2.84, 4.48, 1.87]]}}, "density": {"method": "The volume that VASP's r²SCAN gave after the learned potential's quench.", "known_error": "Against 31 measured amorphous metals it was 3% high on average, and its root-mean-square error in a change was 9%.", "g_per_cm3": 10.2}, "resistivity": {"method": "Calculated by the Kubo–Greenwood formula, in r²SCAN without spin, by our plane-wave PAW DFT code, at 500 eV on a shifted 3×3×3 mesh. The formula's delta function is broadened to a half-width of 0.1 eV at 1/e of its height. The conductivity is averaged over the axes. The structure is VASP's relaxed one, with no thermal motion, so the temperature enters only by the Fermi function. Spin–orbit coupling, localisation beyond the cell, and a real sample's impurities, voids and surfaces are left out.", "known_error": "It narrowly missed our bar on 93 measured amorphous metals with under 40% of Mn, Fe and Co. It was about 10% low on average, and the root-mean-square error of the logarithm was 26% (32% among films), against 53% for one constant. By a split made afterwards, the 71 that are based on transition metals give 21% against 28%, with 83% of clearly different pairs in the right order, where our bar is 85%. All ten that measure over 300 µΩ cm came out at 0.4 to 0.7 of that. Only one of the 93 held nitrogen, and none was a boride or phosphide of an early transition metal.", "cautions": ["Some of these results are doubtful; see the notes after them."], "at_300_k_microohm_cm": 193.0, "at_other_broadenings_microohm_cm": {"0.05 eV": 239.0, "0.2 eV": 174.0, "0.4 eV": 164.0}, "notes_on_the_results": {"cautions": ["In this cell, the program found no broadening at which the conductivity is level at 300 K.", "Halving or doubling the broadening changes it by over a fifth, so it isn't converged.", "Among the checked alloys that were calculated at 100 to 200 µΩ cm, one constant did as well as this method (22%), so a small difference from another such alloy may not be real."]}}, "density_of_states": {"method": "Our sums over the same levels, in r²SCAN without spin, by our plane-wave PAW DFT code, each broadened by exp(−x²/s²) with s = 0.15 eV, and counting both spins.", "known_error": "It wasn't checked against measurements. A measured Sommerfeld coefficient is larger than the bare one, by the electrons' coupling to vibrations and spins.", "at_the_fermi_level_per_ev_and_atom": 0.44}, "run_times": ["r²SCAN ground state and Kubo–Greenwood sums in our DFT code (100 atoms): 121 s on 16 vCPUs (AMD EPYC)."]}